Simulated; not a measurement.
{"formula": "Ga7AlSb8", "space_group": "F-43m", "property": "point defect", "of": {"defect": "Mg on Al's site"}, "method": {"name": "HSE06 supercell at one k-point, with the atoms relaxed from where r²SCAN+rVV10 left them after a search in PBEsol, and corrected for its size, with r²SCAN+rVV10's changes of energy in a larger supercell of 128 atoms", "program": "VASP 6.6.1, with our DFT code for the band gap and the permittivities, and pydefect 0.10.1 for the correction", "known_error": "Only two deep acceptors' levels were checked, which were 0.06 and 0.13 eV deeper than measured; those tests had no larger supercell and no relaxation in the hybrid."}, "notes": ["Charges from +1 to −1 were calculated, in a supercell of 64 atoms whose images lie 12.2 Å apart. There, at one mean-value k-point, away from Γ, VASP relaxed eight defect structures with PBEsol, and then, with r²SCAN+rVV10, the best at each charge that the defect held. A relaxation stops, often at its first step in the second functional, once it is predicted to gain under 4 meV more in the first or 8 meV in the second, and that gain is counted. One that runs out of steps may have up to 50 meV left. The size correction (after Kumagai and Oba) uses a static permittivity of 15.6.", "Only the nearest neighbours are listed, so longer bonds may be left out.", "A shallow level's depth isn't the hybrid's own, since the model takes its mass and permittivity from the study in r²SCAN.", "The remaining notes are on the crystal's structure and ground state.", "Without spin–orbit coupling, a narrow gap in r²SCAN+rVV10 of a compound of Sb, Te, Hg or Tl can be too wide as well as too narrow.", "With spin–orbit coupling a gap in r²SCAN+rVV10 is usually too narrow, so it needn't be nearer the real one than the gap without."], "caution": "Some of these results are doubtful; see the notes after them.", "structure": {"cell": {"a": 12.222}, "sites": [["Ga", "4a", 0, 0, 0], ["Ga", "24g", 0.0002, 0.25, 0.25], ["Al", "4b", 0.5, 0.5, 0.5], ["Sb", "16e", 0.3746, 0.3746, 0.3746], ["Sb", "16e", 0.875, 0.875, 0.875]], "relaxed_in": "r²SCAN+rVV10", "starting_structure": "an ordered model of a disordered alloy, made by putting other elements into a structure from the Materials Project or the Crystallography Open Database and relaxing it with the learned potential PET-OMat"}, "values": {"host_band_gap_eV": 0.93, "stable_charges": [0, -1], "transition_levels": [{"charges": "0/-1", "above_valence_band_eV": 0.02, "below_conduction_band_eV": 0.91, "kind": "shallow acceptor"}]}, "ground_state": {"method": "r²SCAN+rVV10", "program": "our DFT code", "energy_above_hull_meV_per_atom": 1, "magnetic_order": "none"}, "notes_on_the_results": {"notes": ["VASP then relaxed the perfect cell and two of the defect's structures in HSE06, on the same lattice but without dispersion forces. The perfect cell's atoms hardly moved. The valence-band top is the perfect cell's highest level, moved by r²SCAN's step from its k-point to the true top, and the gap of 0.9 eV is HSE06's by our DFT code. These values leave out spin–orbit coupling, which narrows the ground state's gap by 0.21 eV.", "With r²SCAN+rVV10, VASP also relaxed the states that are stable or nearly so in a larger supercell, of 128 atoms whose images lie 17.3 Å apart, and corrected them likewise. That changed their energies by +0.03 eV at −1. HSE06 wasn't run in that cell, and its energies at those charges are given the same changes.", "As the Fermi level rises through the gap, the defect's charge goes from 0 to −1. (0/−1) is shallow: no deeper state of its hole was found, and a hydrogen-like model with a calculated band mass of 0.34 free-electron masses binds it by roughly 0.019 eV. No positive state was found to be stable in the gap.", "Counting from the valence-band top, the study from r²SCAN+rVV10's energies, in the same gap, has (0/−1) shallow, about 0.019 eV from the valence-band top by a hydrogen-like model.", "At a charge of −1, it has 4 Sb at 2.71 Å, where Al had 4 Sb at 2.65 Å.", "In HSE06 some of the charge is in a band at a charge of 0, so that state is left out.", "The defect's own relaxation in HSE06 gained 0.00 eV at −1.", "These further numbers aren't settled. A state at a charge of 0 isn't counted, since some of the charge is in a band. If it is counted, then by HSE06's own states, at 0 and −1, (0/−1) lies 0.04 eV above the valence-band top. The energy of so spread a hole depends on the cell. At its one k-point, the perfect crystal's highest filled level lies 0.22 eV below the valence-band top, and the hole gains up to 0.07 eV by exchange with itself."]}, "run_times": {"this_property": ["Our DFT code, r²SCAN single point, 2 runs (16 atoms): 11 s (3×3×3 k-mesh) and 19 s (5×5×5 k-mesh) on 4 vCPUs (AMD EPYC).", "Our DFT code, r²SCAN single point with band energies (16 atoms, 4×4×4 k-mesh, bands at 32 k-points): 13 s on 16 vCPUs (AMD EPYC).", "Our DFT code, r²SCAN single point with band energies, 3 runs (16 atoms, 4×4×4 k-mesh): from 15 s (bands at 4 k-points) to 25 s (bands at 11 k-points) on 4 vCPUs (AMD EPYC), summing to 61 s.", "Our DFT code, HSE06 single point with band energies (16 atoms, 4×4×4 k-mesh, bands at 1 k-point): 1.8 min on 16 vCPUs (AMD EPYC).", "Our DFT code, r²SCAN DFPT Γ-point phonons, permittivity and Born charges with their ground state (16 atoms, 5×5×5 k-mesh, further k-points of its own for the field's response): 2.7 min on 16 vCPUs (AMD EPYC).", "pydefect, finite-size charge corrections, 9 runs: 2 to 3 s each on 4 vCPUs, summing to 25 s.", "Its runs, timed or not, include those on the perfect crystal, and the semilocal search for the defect's structures."]}}